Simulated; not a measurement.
{"formula": "Li2SrGeS4", "space_group": "I-42m", "property": "point defect", "of": {"defect": "F on S's site"}, "method": {"name": "r²SCAN supercell at one k-point, searched from several starting structures in PBEsol, corrected for its size, and set against HSE06's band edges", "program": "VASP 6.6.1, with our DFT code for the band edges and the permittivity, and pydefect 0.10.1 for the correction"}, "notes": ["Charges from +1 to −1 were calculated, in a supercell of 48 atoms whose images lie 10.2 Å apart. There, at one mean-value k-point, away from Γ, VASP relaxed twelve defect structures with PBEsol, and then, with r²SCAN, the best at each charge that the defect held. A relaxation stops, often at its first step in the second functional, once it is predicted to gain under 4 meV more in the first or 8 meV in the second, and that gain is counted. One that runs out of steps may have up to 50 meV left. The size correction (after Kumagai and Oba) uses a static permittivity of 8.7 to 9.9 by axis.", "The remaining notes are on the crystal's structure and ground state.", "The gap in r²SCAN is typically 20 to 30% too narrow, by our tests."], "caution": "Some of these results are doubtful; see the notes after them.", "values": {"host_band_gap_eV": 3.25, "stable_charges": [1, -1], "transition_levels": [{"charges": "+1/-1", "above_valence_band_eV": 2.04, "below_conduction_band_eV": 1.21}], "formation_energy_with_fermi_level_at_valence_band_top_eV": {"+1": -0.12, "0": 2.03, "-1": 3.96}, "formation_energy_with_fermi_level_in_mid_gap_eV": 1.51, "growth_for_these_energies": {"favours_the_defect": "most", "chemical_potentials_from_elements_at_0_K_eV": {"F": -4.13, "S": -0.65}, "in_equilibrium_with": ["elemental Ge", "solid LiF from the Materials Project", "solid SrF₂ from the Materials Project"]}, "capture_of_a_carrier": {"charge_before": -1, "captures": "hole", "zero_phonon_line_eV": 1.93, "relaxation_energy_eV": 0.89, "mean_phonon_energy_meV": 32, "huang_rhys_factor": 27.4, "classical_barrier_to_nonradiative_capture_eV": 0.31, "emission_peak_if_radiative_eV": 1.05, "emission_width_at_300_K_eV": 0.54}}, "structure": {"cell": {"a": 6.56, "c": 7.822}, "sites": [["Li", "4d", 0, 0.5, 0.25], ["Sr", "2a", 0, 0, 0], ["Ge", "2b", 0, 0, 0.5], ["S", "8i", 0.1959, 0.1959, 0.3379]], "relaxed_in": "r²SCAN", "starting_structure": "a measured one from the Crystallography Open Database"}, "ground_state": {"method": "r²SCAN", "program": "our DFT code", "energy_above_hull_meV_per_atom": 0, "magnetic_order": "none"}, "notes_on_the_results": {"notes": ["Aligned by the mean electrostatic potential, HSE06's valence-band top lies 0.44 eV below r²SCAN's, and its conduction-band bottom 0.23 eV above r²SCAN's, whose gap is 2.58 eV with the supercell's settings. Unless it is said below, a deep level stays put while those edges move, so its depth changes by that edge's shift.", "The level (+1/−1) takes more than one electron at once (negative U), and there the charge 0 lies 0.11 eV higher.", "At a charge of +1, it has 1 Ge at 1.88 Å and 1 Li at 2.64 Å, where S had 1 Ge at 2.22 Å, 2 Li at 2.47 Å and 1 Sr at 3.09 Å (of which 1 Li is now 2.69 Å away and 1 Sr is now 3.72 Å away), and lies 0.5 Å off the site. At a charge of −1, it has 2 Li at 1.93 Å and 1 Sr at 2.33 Å, where S had 1 Ge at 2.22 Å, 2 Li at 2.47 Å and 1 Sr at 3.09 Å (of which 1 Ge is now 2.78 Å away), and lies 1.0 Å off the site.", "At a charge of −1 the defect can capture a hole from the valence-band top, which frees 1.93 eV. The atoms then move, by 4.4 amu^½ Å in mass-weighted distance, and give 0.89 eV to phonons, so the emission peaks at 1.05 eV. Of that relaxation, 0.19 eV is the correction for the cell's size, mostly for the ions' polarisation beyond it. The motion and its forces are only those within the cell. By the forces that set off that motion, the phonons' mean energy is 32 meV, and so the Huang–Rhys factor is 27. That makes the band 0.40 eV wide at half its height in the cold, and 0.54 eV at 300 K. The two states' parabolas cross 0.31 eV up, which is the classical barrier to capture without light. Any error in HSE06's gap passes into these energies. This capture is at the level (0/−1), 1.93 eV above the valence-band top and 1.31 eV below the conduction-band bottom. That isn't among the levels above, since the state at a charge of 0 misses being stable by 0.11 eV where it comes nearest. In that state, with one unpaired electron and 45% of the atoms' spin on one Ge, it has 2 Li at 1.96 Å and 1 Sr at 2.44 Å, where S had 1 Ge at 2.22 Å, 2 Li at 2.47 Å and 1 Sr at 3.09 Å (of which 1 Ge is now 2.79 Å away), and lies 0.7 Å off the site. Stiff modes rule the phonons' mean energy, so the Huang–Rhys factor is a lower bound. In our tests in GaN, this method's emission peaks were 0.15 to 0.9 eV too low.", "F₂ is taken as no richer than at 1000 K and 1 bar, and all else is at 0 K. With the Fermi level less than 0.12 eV above the valence-band top its energy is below zero, so it would form until it had pushed the Fermi level back.", "Only the nearest neighbours are listed, so longer bonds may be left out. HSE06 often makes so wide a gap too narrow, by a few tenths of an eV or, in the widest, by over 2 eV, so levels may lie further from one edge or both than is given, and one just inside the true gap may be missed. The edges' error also passes into the formation energies of charged states, and of those with a shallow or localised carrier."], "on_the_method": {"known_error": "Twenty donors' levels were 0.15 eV from measured ones on average, but the seven deeper than 0.1 eV were 0.4 off and the worst 1.4; formation energies were 0.5 eV off for Schottky and Frenkel pairs, nearly all in halides, and a like calculation of neutral oxygen vacancies was 0.8 eV off."}}, "run_times": {"this_property": ["Our DFT code, r²SCAN single point (8 atoms, 75 k-points): 6 s on 4 vCPUs (Intel Xeon).", "Our DFT code, HSE06 single point with band energies (8 atoms, 75 k-points, bands at 3 k-points): 24 s on 16 vCPUs (AMD EPYC).", "Our DFT code, r²SCAN single point with band energies (8 atoms, 5×5×5 k-mesh, bands at 4 k-points): 5 s on 4 vCPUs (Intel Xeon).", "Our DFT code, r²SCAN DFPT Γ-point phonons, permittivity and Born charges with their ground state (8 atoms, 5×5×5 k-mesh, further k-points of its own for the field's response): 18 s on 16 vCPUs (AMD EPYC).", "pydefect, finite-size charge corrections, 11 runs: 2 to 3 s each on 4 vCPUs (AMD EPYC), summing to 24 s.", "Its runs, timed or not, include those on the perfect crystal, and any on an element, but not those behind its hull of competing phases."]}}